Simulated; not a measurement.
{"formula": "La3NbO7", "space_group": "C222_1", "property": "second-order optical susceptibility", "method": {"name": "r²SCAN perturbation theory to third order, for the electrons at low frequency with the ions held", "program": "The DFT code, with our own scripts for the figures over directions", "known_error": "In our tests on 17 crystals with gaps over 1.5 eV in r²SCAN, a main entry was typically 15% from the one measured with infrared light and at worst 3 times it, in NaNO₂, and small entries were far rougher."}, "notes": ["The response has local fields but no excitons, and keeps r²SCAN's own gap, which is about 3.5 eV on its k-mesh, though a mesh can miss the band edges.", "d is half of χ⁽²⁾, in Voigt's notation with x, y and z along a, b and c. Symmetry, and Kleinman's at low frequency, gives the entries that aren't listed, and all change sign in the inverted crystal.", "A powder's d is Kurtz and Perry's root mean square over orientations, which ignores phase matching. The largest d is a size, without its sign.", "Miller's ratio is the powder's d over the cube of the mean linear susceptibility.", "The remaining notes are on the crystal's structure and ground state.", "In a wide-gap oxide of Ti, V, Nb, Ta, Mo or W, the gap in r²SCAN is typically 0 to 15% below the measured edge of absorption, by our tests."], "caution": "Some of these results are doubtful; see the notes after them.", "values": {"powder_d_pm_per_V": 0.02, "largest_d_with_pump_and_harmonic_polarised_alike_pm_per_V": 0.03, "light_polarised_for_that_d": "at θ = 55° from z and φ = 45° from x", "d_pm_per_V": {"d14": 0.03}, "refractive_indices_for_light_polarised": {"along a": 2.143, "along b": 2.153, "along c": 2.134}, "miller_ratio_pm_per_V": 0.001}, "structure": {"cell": {"a": 7.774, "b": 11.052, "c": 7.824}, "sites": [["La", "4a", 0.0198, 0, 0], ["La", "8c", 0.2339, 0.2672, 0.7556], ["Nb", "4a", 0.5009, 0, 0], ["O", "4b", 0, 0.1285, 0.25], ["O", "4b", 0, 0.552, 0.25], ["O", "4b", 0, 0.8655, 0.25], ["O", "8c", 0.1779, 0.3772, 0.0333], ["O", "8c", 0.1963, 0.38, 0.478]], "relaxed_in": "r²SCAN", "starting_structure": "a calculated one from the Alexandria database"}, "ground_state": {"method": "r²SCAN", "program": "dft", "energy_above_hull_meV_per_atom": 8, "magnetic_order": "none"}, "notes_on_the_results": {"notes": ["A vibration at Γ is imaginary, at 64i cm⁻¹, so in r²SCAN the crystal would distort, unless zero-point motion or heat holds it. The values are for the structure as it stands.", "The remaining notes are on the crystal's structure and ground state.", "The crystal lies 8 meV per atom above another structure of this formula, a measured one (COD 1001651) in space group Pnma."]}, "run_times": {"this_property": ["r²SCAN DFPT Raman tensors and χ⁽²⁾ with their ground state (22 atoms, 18 k-points, 100-point k-mesh for the density and further k-points of its own for the field's response): 8.1 min on 16 vCPUs (AMD EPYC)."]}}